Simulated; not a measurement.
{"formula": "Zr6As2O", "space_group": "C2/m", "property": "electric field gradients and quadrupole couplings", "method": {"name": "r²SCAN", "program": "dft", "known_error": "In our tests on 74 crystals, 83 quadrupole couplings of various elements lay typically 10% from the measured ones, and within 25% four times in five, though small ones can be far off."}, "notes": ["The gradients are for atoms at rest. Vzz is the tensor's principal value of largest size. A coupling is the size of eQVzz/h, for the isotope's tabulated quadrupole moment Q (Stone, IAEA, INDC(NDS)-0833, 2021). A site's number counts its element's sites in the structure's order."], "caution": "Some of these results are doubtful; see the notes after them.", "values": {"sites": {"Zr1": {"Vzz_1e21_V_per_m2": 8.29, "asymmetry": 0.59, "isotope": "91Zr", "quadrupole_coupling_size_MHz": 35.3, "highest_NQR_line_MHz": 10.0}, "Zr2": {"Vzz_1e21_V_per_m2": -1.69, "asymmetry": 0.02, "isotope": "91Zr", "quadrupole_coupling_size_MHz": 7.17, "highest_NQR_line_MHz": 2.15}, "Zr3": {"Vzz_1e21_V_per_m2": -5.39, "asymmetry": 0.56, "isotope": "91Zr", "quadrupole_coupling_size_MHz": 23.0, "highest_NQR_line_MHz": 6.53}, "As": {"Vzz_1e21_V_per_m2": 5.22, "asymmetry": 0.67, "Vzz_axis": "at 55° to its shortest bond (to Zr)", "isotope": "75As", "quadrupole_coupling_size_MHz": 39.3, "highest_NQR_line_MHz": 21.0}, "O": {"Vzz_1e21_V_per_m2": 2.07, "asymmetry": 0.45, "isotope": "17O", "quadrupole_coupling_size_MHz": 1.28, "highest_NQR_line_MHz": 0.37}}}, "structure": {"cell": {"a": 10.818, "b": 3.603, "c": 8.558, "beta": 92.08}, "sites": [["Zr", "4i", 0.0571, 0, 0.7471], ["Zr", "4i", 0.3624, 0, 0.5545], ["Zr", "4i", 0.3657, 0, 0.9565], ["As", "4i", 0.2434, 0, 0.2504], ["O", "2a", 0, 0, 0]], "relaxed_in": "r²SCAN", "starting_structure": "a calculated one, made by putting other elements into a structure from the Materials Project or the Crystallography Open Database and relaxing it with the learned potential PET-OMat"}, "ground_state": {"method": "r²SCAN", "program": "dft", "energy_above_hull_meV_per_atom": 38, "magnetic_order": "none"}, "notes_on_the_results": {"notes": ["By Löwdin's projections, As's p orbital along the axis of Vzz holds 1.26 electrons, and the two across it 1.28 each on average. These counts move charge from anions to cations, so they compare only between sites with like neighbours, and to about 0.03 electron. In our tests an imbalance of under 0.2 electron followed the gradient poorly.", "At Zr1, Zr2, Zr3 and O, a coarser mesh of k-points may change the gradient by up to a quarter, or by 0.04 × 10²¹ V/m² where it is small."]}, "run_times": {"this_property": ["r²SCAN single point with electric field gradients, 2 runs (9 atoms): 16 s (1,176 k-points) and 24 s (2,430 k-points) on 16 vCPUs (AMD EPYC).", "r²SCAN single point (9 atoms, 576 k-points): 14 s on 16 vCPUs (AMD EPYC).", "Together these used 14 vCPU-minutes."]}}